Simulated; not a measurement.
{"material": "amorphous Al₅₅La₂₃Mg₂₂ oxynitride with 7% N", "nominal_atomic_percent": {"Al": 23.47, "La": 9.82, "Mg": 9.39, "N": 4.01, "O": 53.31}, "how_its_cells_were_made": "The learned potential PET-MAD-S 1.6 cooled 6 melts of about 102 atoms (starting temperature 3500 to 4000 K) at 77 to 87 K/ps, with its pressure corrected to DFT's, to 45% of their starting temperature, and then to 300 K in a few ps. VASP, in r²SCAN+rVV10 without spin, then relaxed each glass's atoms and volume at 0 K. Springs kept the hot anions from pairing. So fast a quench leaves more disorder than a real glass has, and the composition may really crystallise or unmix.", "cell": "Number 6 of 6. One cell's values scatter about the glass's.", "atoms_in_the_cell": {"Al": 24, "La": 10, "Mg": 9, "N": 4, "O": 54}, "structure": {"method": "A learned potential's quench, last relaxed in r²SCAN+rVV10 by our DFT code.", "cubic_cell_side_angstrom": 10.84, "positions_angstrom": {"Al": [[8.42, 5.4, 4.01], [10.41, 0.32, 2.6], [6.0, 3.38, 7.49], [4.53, 2.23, 2.4], [2.74, 4.18, 4.17], [3.36, 9.67, 5.21], [0.71, 8.04, 1.93], [5.61, 7.89, 3.5], [10.0, 1.84, 7.62], [1.87, 0.73, 8.81], [0.62, 9.04, 4.59], [8.16, 8.05, 8.34], [9.73, 9.59, 0.09], [9.08, 1.85, 1.04], [0.16, 3.37, 2.45], [5.78, 0.24, 6.15], [2.26, 1.06, 3.82], [0.47, 3.29, 10.22], [6.19, 2.92, 0.06], [3.88, 2.04, 6.26], [4.62, 5.65, 8.91], [0.69, 2.69, 5.0], [10.18, 7.07, 6.44], [7.2, 8.78, 5.38]], "La": [[4.22, 8.78, 8.56], [6.62, 7.19, 0.52], [8.3, 4.6, 8.92], [0.17, 6.94, 9.6], [7.05, 0.06, 9.31], [7.85, 2.36, 4.94], [3.24, 5.21, 0.87], [2.1, 4.33, 7.6], [6.85, 10.64, 2.38], [3.47, 9.78, 1.0]], "Mg": [[2.38, 7.03, 6.17], [5.06, 5.77, 6.03], [6.01, 4.74, 2.76], [3.15, 7.08, 3.45], [0.32, 5.77, 3.91], [9.32, 5.28, 1.36], [3.84, 2.36, 9.65], [9.81, 10.06, 7.38], [8.97, 7.96, 2.67]], "N": [[2.58, 2.45, 5.01], [10.64, 9.37, 2.98], [0.61, 1.75, 3.26], [10.14, 3.33, 0.82]], "O": [[6.96, 10.56, 5.01], [3.46, 0.82, 2.57], [8.18, 8.84, 6.79], [1.4, 7.46, 4.37], [0.38, 0.57, 7.94], [7.51, 1.75, 0.3], [4.6, 2.42, 0.64], [4.45, 6.79, 10.26], [7.39, 8.54, 3.63], [6.99, 4.53, 4.48], [1.77, 2.11, 10.0], [4.07, 8.74, 3.94], [3.13, 1.66, 7.87], [5.8, 1.95, 6.38], [9.33, 9.18, 9.21], [3.0, 8.8, 6.62], [3.37, 5.7, 4.9], [3.67, 6.34, 7.6], [9.48, 6.45, 4.96], [1.56, 4.49, 2.7], [6.13, 1.97, 3.04], [10.09, 0.39, 0.69], [0.82, 6.4, 7.24], [8.31, 9.08, 1.0], [7.76, 3.49, 7.05], [5.72, 10.2, 7.6], [10.51, 6.66, 2.17], [8.6, 0.81, 7.72], [3.7, 4.3, 9.52], [10.38, 3.23, 8.66], [1.03, 4.42, 5.23], [4.99, 6.42, 2.64], [9.16, 6.67, 7.88], [6.7, 8.12, 9.2], [5.52, 8.82, 1.87], [5.94, 7.5, 5.36], [2.39, 7.52, 1.67], [5.2, 10.36, 10.55], [8.98, 6.2, 10.49], [10.68, 8.77, 6.14], [4.08, 3.84, 2.92], [8.84, 1.19, 2.73], [0.36, 8.67, 0.3], [6.47, 4.53, 0.64], [6.1, 5.19, 8.1], [10.16, 2.22, 5.91], [4.17, 0.33, 5.5], [7.9, 6.14, 2.49], [5.96, 2.6, 9.15], [4.36, 3.8, 6.75], [1.18, 4.94, 10.13], [2.56, 10.15, 9.59], [1.84, 10.34, 4.58], [9.68, 4.22, 3.4]]}}, "density": {"method": "The volume that VASP's r²SCAN+rVV10 gave after the learned potential's quench.", "known_error": "It was 4% from the measured density (root mean square) in 45 oxide glasses and dense films.", "g_per_cm3": 4.14}, "thermal_conductivity": {"method": "Calculated by the harmonic theory of Allen and Feldman, in r²SCAN+rVV10 without spin, by our plane-wave PAW DFT code. That relaxed the cell's atoms again at its volume, to 0.003 eV/Å, and found its force constants by perturbation theory, at 500 eV and Γ. They were interpolated to 4×4×4 wavevectors, with the long-ranged forces of the Born charges. A mode's diffusivity sums its couplings to the others by the heat flux, and we gave that sum's delta function a Gaussian's standard deviation of 1.3 meV, which is four spacings of the lower half of the modes. The modes have Bose–Einstein statistics, and the structure is frozen at every temperature. Anharmonicity, the long free paths of sound waves, any electrons' heat and a film's interfaces are left out.", "known_error": "It usually reads low, and it failed its check on films. For about 55 bulk oxide glasses at room temperature, it gave a median 0.8 of the measured value, and 0.65 to 1.1 for eight in ten. About a quarter of those were measured as diffusivities, which we multiplied by our own heat capacities. For 19 oxide and nitride films the median was 0.8 too, but that range was 0.5 to 1.6, and it predicted the changes between one laboratory's films no better than assuming none. In–Zn and In–Ga–Zn oxides read 0.45 to 0.75, and no oxide of Hf or Zr could be checked. Other temperatures are nearly unchecked, and the cold values can be much lower still, as Si₃N₄'s was at 100 K.", "at_300_k_w_per_m_k": 1.02, "along_x_y_and_z_at_300_k_w_per_m_k": [1.02, 1.02, 1.01], "by_temperature_w_per_m_k": {"100 K": 0.439, "150 K": 0.66, "200 K": 0.821, "250 K": 0.935, "300 K": 1.02, "400 K": 1.12, "500 K": 1.17, "600 K": 1.21}}, "dielectric_response": {"method": "Perturbation theory in r²SCAN+rVV10 by our DFT code, on a shifted 2×2×2 mesh, with the ions' part from the harmonic modes at Γ. One soft mode can dominate that part in a cell.", "known_error": "These weren't themselves checked against measurements. In 356 oxide cells both constants were a median 2% above those of a method in VASP, whose static constant erred by about 25% against measured oxides. That one was 1.6 to 1.8 times too high for five of nine films with much La or Zr, and only 0.4 to 0.6 of the four highest measured constants, those of Nb₂O₅, SrTa₂O₆, LaLuO₃ and a bismuth borate.", "electronic_dielectric_constant": 3.34, "static_dielectric_constant": 17.0, "mean_born_charges_e": {"Al": 2.62, "La": 3.97, "Mg": 2.03, "N": -2.25, "O": -2.07}}, "run_times": ["r²SCAN+rVV10 relaxation, perturbation theory with a field and Allen–Feldman sums in our DFT code (101 atoms): 484 s on 16 vCPUs (AMD EPYC)."]}